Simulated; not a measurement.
{"formula": "MgBe2Te3", "space_group": "Cc", "property": "point defect", "of": {"defect": "N on Te's site", "site": ["Te", "4a", 0.3554, 0.3986, 0.0976]}, "method": {"name": "r²SCAN+rVV10 supercell at one k-point, searched from several starting structures in PBEsol, corrected for its size, and set against HSE06's band edges", "program": "VASP 6.6.1, with our DFT code for the band edges and the permittivity, and pydefect 0.10.1 for the correction", "known_error": "Twenty-four acceptors' levels were 0.26 eV from measured ones on average, and mostly too deep; formation energies were 0.5 eV off for Schottky and Frenkel pairs, nearly all in halides, and a like calculation of neutral oxygen vacancies was 0.8 eV off."}, "notes": ["N₂ is taken as no richer than at 1000 K and 1 bar, and all else is at 0 K.", "The remaining notes are on the crystal's structure and ground state.", "The gap in r²SCAN+rVV10 is typically 20 to 30% too narrow, by our tests.", "With spin–orbit coupling a gap in r²SCAN+rVV10 is usually too narrow, so it needn't be nearer the real one than the gap without."], "caution": "Some of these results are doubtful; see the notes after them.", "structure": {"cell": {"a": 7.219, "b": 12.614, "c": 7.152, "beta": 108.58}, "sites": [["Mg", "4a", 0, 0.0862, 0], ["Be", "4a", 0.0011, 0.4165, 0.9937], ["Be", "4a", 0.497, 0.2427, 0.9929], ["Te", "4a", 0.3554, 0.3986, 0.0976], ["Te", "4a", 0.3602, 0.233, 0.6262], ["Te", "4a", 0.4034, 0.08, 0.1295]], "relaxed_in": "r²SCAN+rVV10", "starting_structure": "a calculated one from the Alexandria database"}, "values": {"host_band_gap_eV": 2.76, "stable_charges": [0, -1], "transition_levels": [{"charges": "0/-1", "above_valence_band_eV": 0.09, "below_conduction_band_eV": 2.67, "kind": "shallow acceptor"}], "formation_energy_with_fermi_level_at_valence_band_top_eV": {"0": 2.99, "-1": 3.08}, "formation_energy_with_fermi_level_in_mid_gap_eV": 1.7, "growth_for_these_energies": {"favours_the_defect": "most", "chemical_potentials_from_elements_at_0_K_eV": {"N": -1.9, "Te": -0.09}, "in_equilibrium_with": ["the phases into which the crystal would decompose, in its place", "solid BeTe from the Materials Project", "solid MgTe from the Materials Project", "solid Be₃N₂ from the Materials Project", "solid MgTe₂ from the Materials Project"]}}, "ground_state": {"method": "r²SCAN+rVV10", "program": "our DFT code", "energy_above_hull_meV_per_atom": 45, "magnetic_order": "none"}, "notes_on_the_results": {"notes": ["Charges from +1 to −1 were calculated, in a supercell of 48 atoms whose images lie 11.0 Å apart. There, at one mean-value k-point, away from Γ, VASP relaxed eleven defect structures with PBEsol, and then, with r²SCAN+rVV10, the best at each charge that the defect held. A relaxation stops, often at its first step in the second functional, once it is predicted to gain under 4 meV more in the first or 8 meV in the second, and that gain is counted. One that runs out of steps may have up to 50 meV left. The size correction (after Kumagai and Oba) uses a static permittivity of 8.2 to 8.3 by axis. Of three sites it is on the one that is lowest at a charge of −1, by 0.36 and 0.41 eV in PBEsol. Its other charges were started only there, and on another site its levels may differ.", "Aligned by the mean electrostatic potential, HSE06's valence-band top lies 0.28 eV below r²SCAN+rVV10's, and its conduction-band bottom 0.11 eV above r²SCAN+rVV10's, whose gap is 2.37 eV with the supercell's settings. These values leave out spin–orbit coupling, which narrows the ground state's gap by 0.26 eV. Unless it is said below, a deep level stays put while those edges move, so its depth changes by that edge's shift.", "The level (0/−1) is shallow: no deeper state of its hole was found by a search that began in PBEsol, and a hydrogen-like model with a calculated band mass of 0.44 free-electron masses binds it by roughly 0.088 eV.", "At a charge of −1, it has 2 Be at 1.64 Å and 2 Mg at 2.07 to 2.10 Å, where Te had 2 Be at 2.44 Å and 2 Mg at 2.74 to 2.76 Å, and 2 Be atoms have moved 0.8 Å towards the defect's site.", "These energies put the crystal 45 meV per atom above its competing phases of other formulas, so it is taken as level with them, which narrows the chemical potentials' range or fixes them.", "With the Fermi level at the valence-band top, the formation energy is 4.24 eV at a charge of +1. By these runs that charge is never stable, and in a larger cell the defect may not keep it.", "Only the nearest neighbours are listed, so longer bonds may be left out. HSE06 often makes so wide a gap too narrow, by a few tenths of an eV or, in the widest, by over 2 eV, so levels may lie further from one edge or both than is given, and one just inside the true gap may be missed. The edges' error also passes into the formation energies of charged states, and of those with a shallow or localised carrier."]}, "run_times": {"this_property": ["Our DFT code, r²SCAN single point, 2 runs (12 atoms): 15 s (36 k-points) and 30 s (135 k-points) on 4 vCPUs (AMD EPYC).", "Our DFT code, r²SCAN single point with band energies (12 atoms, 36 k-points, bands at 79 k-points): 15 s on 16 vCPUs (AMD EPYC).", "Our DFT code, r²SCAN single point with band energies, 2 runs (12 atoms, 36 k-points): 17 s (bands at 8 k-points) and 21 s (bands at 20 k-points) on 4 vCPUs (AMD EPYC).", "Our DFT code, HSE06 single point with band energies (12 atoms, 36 k-points, bands at 1 k-point): 4.2 min on 16 vCPUs (Intel Xeon).", "Our DFT code, r²SCAN single point with band energies (12 atoms, 4×4×4 k-mesh, bands at 4 k-points): 16 s on 4 vCPUs (Intel Xeon 6975P-C).", "Our DFT code, r²SCAN DFPT Γ-point phonons, permittivity and Born charges with their ground state (12 atoms, 60 k-points, further k-points of its own for the field's response): 6.7 min on 4 vCPUs (Intel Xeon Platinum 8488C).", "pydefect, finite-size charge corrections, 10 runs: 1 to 2 s each on 4 vCPUs (AMD EPYC), summing to 19 s.", "Its runs, timed or not, include those on the perfect crystal, and any on an element, but not those behind its hull of competing phases."]}}